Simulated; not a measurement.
{"formula": "MnSbS2Cl", "space_group": "Pnma", "property": "band gap", "method": {"name": "HSE06, without phonons or spin–orbit coupling, but for the values that name the coupling", "program": "dft", "known_error": "We have no test on such magnets, and in our tests on 44 magnetic insulators of 3d metals HSE06 missed the measured gap by 0.7 eV on average."}, "notes": ["Whether the gap is direct is judged in the zone of the magnetic cell, which is twice as large as the crystal's primitive cell and folds its bands.", "Excitations within a partly filled d shell can absorb light far below this gap.", "That is with the moments along c, and is only an estimate, since a magnet's band edges may be other states in the two methods.", "The remaining notes are on the crystal's structure and ground state.", "r²SCAN+rVV10 can choose the wrong magnetic order, or give one to a crystal that really has none."], "structure": {"cell": {"a": 9.403, "b": 3.805, "c": 12.167}, "sites": [["Mn", "4c", 0.0004, 0.25, 0.2352], ["Sb", "4c", 0.3089, 0.25, 0.9638], ["S", "4c", 0.0522, 0.25, 0.6152], ["S", "4c", 0.2442, 0.25, 0.3227], ["Cl", "4c", 0.439, 0.25, 0.6124]], "relaxed_in": "r²SCAN+rVV10", "starting_structure": "a calculated one from the Materials Project"}, "values": {"band_gap_eV": 2.55, "gap_type": "indirect", "least_direct_gap_eV": 2.67, "band_gap_with_spin_orbit_eV": 2.45}, "ground_state": {"method": "r²SCAN+rVV10", "program": "dft", "energy_above_hull_meV_per_atom": 0, "band_gap_eV": 1.82, "band_gap_with_spin_orbit_eV": 1.72, "magnetic_order": "antiferromagnetic"}, "notes_on_the_results": {"notes": ["The gap with spin–orbit coupling is HSE06's, less the 0.10 eV that the coupling takes from the gap in r²SCAN+rVV10 on this structure."]}, "run_times": {"this_property": ["HSE06 single point with band energies (40 atoms, 12 k-points, bands at 7 k-points, spin-polarised): 2.8 min on 32 vCPUs (AMD EPYC)."]}}